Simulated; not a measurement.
{"formula": "AgInSnSe4", "space_group": "I-4", "property": "refractive index and optical absorption", "method": {"name": "r²SCAN+rVV10 by independent particles, moved to HSE06's gap, without excitons, local fields, phonons or spin–orbit coupling", "program": "dft", "known_error": "In our tests on 54 crystals with direct gaps over 1.2 eV, it missed the refractive index measured below the gap by 3% on average, while Abbe numbers were about a quarter too high, and absorption near the edge was often only half the measured."}, "notes": ["The onsets share the error of HSE06's gap. In our tests on 80 compounds of Cu or Ag, HSE06 missed the measured gap by 0.35 eV on average, and was usually too narrow.", "The remaining notes are on the crystal's structure and ground state.", "r²SCAN+rVV10 puts Cu's and Ag's filled d levels too high, so such a compound's gap is typically 0.6 to 1.1 eV too narrow, and can close."], "caution": "Some of these results are doubtful; see the notes after them.", "values": {"refractive_index_at_long_wavelengths": 2.77, "electronic_permittivity": 7.66, "refractive_index_at_589_nm": 3.16, "refractive_index_at_589_nm_by_polarisation": {"across c": 3.15, "along c": 3.17}, "birefringence_at_long_wavelengths": 0.024, "birefringence_at_589_nm": 0.025, "abbe_number": null, "onset_of_direct_absorption_at_1_per_μm_eV": 1.6, "onset_above_band_gap_eV": 0.04, "onset_of_direct_absorption_at_10_per_μm_eV": 2.52, "direct_absorption_at_589_nm_per_μm": 5.7, "efficiency_of_an_ideal_solar_cell_0.5_μm_thick_by_direct_absorption_percent": 29.3}, "structure": {"cell": {"a": 5.866, "c": 11.311}, "sites": [["Ag", "2a", 0, 0, 0], ["In", "2c", 0, 0.5, 0.25], ["Sn", "2b", 0, 0, 0.5], ["Se", "8g", 0.218, 0.2672, 0.6374]], "relaxed_in": "r²SCAN+rVV10", "starting_structure": "a calculated one from the Materials Project"}, "ground_state": {"method": "r²SCAN+rVV10", "program": "dft", "energy_above_hull_meV_per_atom": 6, "magnetic_order": "none"}, "notes_on_the_results": {"notes": ["Every transition is moved up by 0.50 eV, which makes the least direct gap 1.56 eV, as in HSE06. That is also its band gap.", "The transition across r²SCAN+rVV10's least direct gap, at Γ, is allowed: its Kane energy 2|p|²/m is 5.25 eV, as a mean over polarisations (7.9 across c and 0.00 along c). That is summed over the 2 transitions within about 0.03 eV of the lowest. Another strong transition lies only 0.11 eV higher, and isn't counted.", "Some polarisation reaches 1 per μm at 1.59 eV, and at 1.70 eV all of them do, a spread of 0.11 eV. By axis, it is first reached at 1.59 eV across c and 1.70 eV along c.", "Up to 9 eV, the mean ε₂, smoothed by 0.1 eV, has peaks of 8.3 at 2.9 eV, 9.5 at 5.6 eV and 8.6 at 6.6 eV.", "Light of 589 nm lies above the direct gap, so the index there is the real part of a complex one, which we haven't tested and which can change fast with the wavelength. The mean index rises by 0.2692 from 656 to 486 nm, for an Abbe number of 8.0, which doesn't count, since the crystal absorbs at or near those wavelengths.", "Sunlight (AM1.5G) offers 26.8 mA/cm² above the band gap of 1.56 eV, of which a film 500 nm thick on a mirror, with no reflection at its front, absorbs 25.1. With only the radiative loss of a perfect absorber with that gap, a film's efficiency would be 29.3%.", "Spin–orbit coupling, which is left out, narrows the least direct gap by 0.12 eV, and may move the onsets by as much."]}, "run_times": {"this_property": ["HSE06 single point with band energies (7 atoms, 75 k-points, bands at 3 k-points): 23 s on 16 vCPUs (AMD EPYC).", "r²SCAN+rVV10 single point with independent-particle optics (7 atoms, 5×5×5 k-mesh, 91 bands, k·p interpolation between the k-points): 40 s on 4 vCPUs (AMD EPYC).", "r²SCAN+rVV10 single point with independent-particle optics (7 atoms, 5×5×5 k-mesh, 1 k-point for the optics, 12 empty bands): 35 s on 4 vCPUs (AMD EPYC).", "Together these used 11 vCPU-minutes."]}}